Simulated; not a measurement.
{"step": "C2H5* → C2H4* + H*", "face": "Ir(100)", "about": "Part of a network of reactions for the thermal atomic layer deposition of Ir on itself. The slab was cut from the crystal at rev-vdW-DF2's lattice (a = 3.859 Å), and is 7.7 Å thick, with its lowest 60% of atoms held. In rev-vdW-DF2 its surface energy is 22% above that of the lowest face that was tried, (111). In rev-vdW-DF2's tests of this slab with Cl, CO and an adatom, a finer k-mesh than the energies' moved an energy of adsorption by up to 0.009 eV (0.5%), a wider cell (where the site was the same) by 0.02 eV (0.9%), and more held layers by 0.06 eV (3.3%), where the percentages are of those energies' mean size. This face is as it was cut. A real clean Ir(100) takes on a denser, nearly hexagonal top layer, which many adsorbates undo, and which wasn't calculated.", "method": "Plane-wave PAW DFT in our DFT code. rev-vdW-DF2 made the structures and vibrations, from starts that learned potentials proposed, and r²SCAN+rVV10, optB88-vdW and RPBE are single points on those structures. optB88-vdW is close kin to rev-vdW-DF2, so their agreement shows little, and RPBE has no dispersion, so it binds large fragments too weakly. A star marks what is adsorbed. Each fragment is alone in its cell on a clean face, where a film that grows is crowded and rough. Energies are electronic, with no zero-point energy unless they say so. The slab is Ir80, with its lowest 48 atoms held, in a cell of 1.19 nm² by 25 Å, with a dipole correction. Its k-mesh is 2×2 shifted for structures and 3×3 shifted for energies, which are extrapolated from a Gaussian smearing of 0.2 eV. Each energy had a search for lower electronic states. rev-vdW-DF2's also tested for a magnet, and the other methods have spin only where it found one. Wavenumbers are with the slab held still, so by the reduced mass the stretch of a bond to one of its atoms is too low, by up to about half where that atom is much the lighter. Reactants and products are each at their lowest found, and apart, from runs that aren't among those timed here. Atoms count as bonded within 1.22 times the sum of their covalent radii plus 0.1 Å, and hollows of different stacking aren't told apart.", "search": "The learned potential PET-MAD began 18 scans and 40 guesses with the bonds half made, and refined the lowest, which it also tried at 24 other places. Another learned potential climbed from 32 copies of the lowest tops. DFT tried 3 of the lowest paths, and a lower one may exist. Moves between sites and conformers are taken to be faster than the step. One calculator jumped between all these structures, which is the likely cause of any warning on its trajectory's energy.", "known_errors": ["Against 15 barriers of small molecules on Ru, Rh, Ir and NiAl, derived from measurements (three are those of functionals that match molecular beams, one of them RPBE), the mean absolute error was 0.41 eV (46% of the mean size) in rev-vdW-DF2, 0.50 (55%) in r²SCAN+rVV10, 0.35 (39%) in optB88-vdW and 0.16 (18%) in RPBE. On average rev-vdW-DF2 put the 7 from the gas 0.56 eV (77%) too low, the 5 splittings on the surface 0.29 eV (31%) too low and the 3 recombinations 0.28 eV (22%) too high. In rev-vdW-DF2, 29 differences between them of over 0.2 eV (0.87 on average) were 58% off, and 86% had the right sign. So rev-vdW-DF2 missed our pass mark (0.2 eV and 25%, with differences under 50% off and 85% right in sign). RPBE met it. Trends between faces are barely tested. No measured case had a halogen, a precursor or a large ligand, or was on Mo or a silicide.", "A random 162 steps were searched again on PET-MAD alone, about three times as hard and from another seed. In rev-vdW-DF2 its top was over 0.1 eV lower (about 14% of a typical barrier) in 24, and that much higher in 11. Only 10 of the lower ones were converged saddles that lead to the products, and those were at most 0.5 eV lower.", "As a test of the program alone, VASP made r²SCAN+rVV10 single points on the same structures for 1099 steps of smaller fragments without spin. Its barriers differed from our DFT code's by a mean 0.004 eV (0.6% of their mean size), and by at most 0.03."], "outcome": "The top is a saddle that was converged on DFT's forces, with a negative curvature along its mode. DFT relaxations from its two sides gave the structures before and after it. Those could stop at 0.05 eV/Å, so either may be a shelf and no true minimum.", "top_above_the_reactants_eV": {"rev-vdW-DF2": 0.25, "r²SCAN+rVV10": 0.21, "optB88-vdW": 0.35, "RPBE": 0.4, "range": "0.19 eV, 63% of their mean size (0.14 eV without RPBE)"}, "reaction_energy_eV": {"rev-vdW-DF2": -0.59, "r²SCAN+rVV10": -0.7, "optB88-vdW": -0.51, "RPBE": -0.41, "range": "0.29 eV, 52% of their mean size (0.19 eV without RPBE)", "signs": "agree"}, "rates": {"about": "By transition-state theory, at kT/h over the highest in free energy of the top and the two sides, with no tunnelling, diffusion or count of equivalent paths. Where two fragments meet, a constant is per site, and is to be multiplied by both coverages. The adsorbate's atoms vibrate harmonically on a rigid slab, with imaginary modes and those under 50 cm⁻¹ raised to that, which understates the entropy of what is loosely bound.", "°C": [200, 300, 400], "forward": {"rev-vdW-DF2_zero_point_change_to_the_top_eV": -0.13, "rev-vdW-DF2_prefactor_over_the_top_at_300_°C_per_s": "1.1e+12", "log10_rate_constant_per_s": {"rev-vdW-DF2": [10.7, 10.9, 11.1], "r²SCAN+rVV10": [11.1, 11.3, 11.4], "optB88-vdW": [9.6, 10.1, 10.4], "RPBE": [9.1, 9.6, 10.0], "range": [2.0, 1.7, 1.4], "range_without_RPBE": [1.5, 1.2, 1.0]}}, "backward": {"rev-vdW-DF2_zero_point_change_to_the_top_eV": -0.01, "rev-vdW-DF2_prefactor_over_the_top_at_300_°C_per_s": "7.0e+12", "log10_rate_constant_per_s": {"rev-vdW-DF2": [3.9, 5.5, 6.6], "r²SCAN+rVV10": [3.2, 4.9, 6.1], "optB88-vdW": [3.7, 5.3, 6.5], "RPBE": [4.2, 5.8, 6.8], "range": [1.0, 0.9, 0.7], "range_without_RPBE": [0.7, 0.6, 0.5]}}}, "in_rev-vdW-DF2": {"apart": {"C2H5*": "C to 1 Ir", "C2H4*": "C to 1 Ir (×2)", "H*": "H to 2 Ir"}, "along_the_path": {"before": {"eV_against_the_top_on_the_structures_mesh": -0.23, "parting_C4–H7_Å": 1.11, "bonded": "C to 1 Ir"}, "top": {"eV_against_the_top_on_the_structures_mesh": 0.0, "parting_C4–H7_Å": 1.44, "bonded": "C to 1 Ir (×2); H to 1 Ir"}, "after": {"eV_against_the_top_on_the_structures_mesh": -0.57, "parting_C4–H7_Å": 2.41, "bonded": "C to 1 Ir (×2); H to 2 Ir"}}, "at_the_top": {"bonds_to_the_slab_Å": {"C1–Ir(s)": [2.13], "C4–Ir(s)": [2.33], "H7–Ir(s)": [1.72]}, "own_bonds_Å": {"C1–H2": 1.1, "C1–H3": 1.1, "C1–C4": 1.5, "C4–H5": 1.1, "C4–H6": 1.1}, "bader_charge_e": -0.02, "bader_charges_e": {"C1": -0.11, "H2": 0.04, "H3": 0.03, "C4": -0.12, "H5": 0.06, "H6": 0.07, "H7": 0.01}, "work_function_eV": {"clean": 5.81, "with_it": 5.22}, "d_band_centre_of_the_bonded_atoms_when_clean_eV": -2.02, "largest_move_of_a_slab_atom_Å": 0.09, "wavenumbers_cm-1": "812i 113 140 166 388 465 606 612 796 960 1007 1029 1104 1171 1368 1386 1730 2941 2948 3009 3029", "structure_Å": "C1 0.00 0.00 2.13; H2 0.92 -0.44 2.54; H3 -0.89 -0.50 2.55; C4 -0.02 1.49 2.29; H5 -0.74 1.85 3.04; H6 0.95 1.95 2.50; H7 -0.98 2.13 1.43; Ir(s) 0.07 -0.48 0.06; Ir(s) 0.09 2.25 0.09"}}, "run_times": ["a search for a fragment's poses with the learned potential PET-MAD (87 atoms): 182 s on 16 vCPUs (AMD EPYC).", "a search for a step's saddles with the learned potential PET-MAD (87 atoms): 1,112 s on 16 vCPUs (Intel Xeon).", "rev-vdW-DF2 search for a saddle and its ends in our DFT code, with the learned potential PET-MAD choosing the steps (87 atoms): 884 s on 16 vCPUs (Intel Xeon).", "rev-vdW-DF2 relaxation of a slab in our DFT code (80 atoms): 58 s on 16 vCPUs (Intel Xeon).", "rev-vdW-DF2 single point on a slab in our DFT code, with a search for lower electronic states, 3 runs (80 to 87 atoms): 29 to 963 s each on 16 vCPUs (AMD EPYC, Intel Xeon).", "r²SCAN+rVV10 single point on a slab in our DFT code, with a search for lower electronic states, 2 runs (80 to 87 atoms): 180 to 193 s each on 16 vCPUs (AMD EPYC).", "optB88-vdW single point on a slab in our DFT code, with a search for lower electronic states, 2 runs (80 to 87 atoms): 49 to 72 s each on 16 vCPUs (AMD EPYC).", "RPBE single point on a slab in our DFT code, with a search for lower electronic states, 2 runs (80 to 87 atoms): 56 to 84 s each on 16 vCPUs (AMD EPYC).", "searches for saddles and their ends with a learned potential, and not DFT (87 atoms): 22 s on one shared H100.", "rev-vdW-DF2 force constants of an adsorbate by finite differences in our DFT code, 2 runs (87 atoms): 556 to 1,673 s each on 16 vCPUs (Intel Xeon)."]}